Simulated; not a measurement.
{"formula": "RbHgRhCl6", "space_group": "P312", "property": "Bader charges", "method": {"name": "r²SCAN+rVV10, with Bader's analysis of the density", "program": "our DFT code", "known_error": "In our tests on over 100 crystals, our DFT code's and VASP's mean charges of an element differed by 0.01 e in the median, and by about 0.3 e at most, in perchlorates, where our DFT code's match a calculation with all the electrons."}, "notes": ["A Bader charge is not an oxidation state: in a salt it's usually smaller, and in an alloy it also counts how the atoms share the space.", "Our own script averages the atoms' charges, and gives any maximum of the density on a bond between two like atoms of a non-metal or metalloid to those atoms.", "The values leave out spin–orbit coupling.", "The remaining notes are on the crystal's structure and ground state.", "In our tests on compounds of Rh, Ir, Pd, Pt or Au with oxygen or a halogen, the gap in r²SCAN+rVV10 was typically 30 to 50% narrower than HSE06's, which may itself be too wide."], "structure": {"cell": {"a": 6.578, "c": 7.04}, "sites": [["Rb", "1a", 0, 0, 0], ["Hg", "1d", "1/3", "2/3", 0.5], ["Rh", "1f", "2/3", "1/3", 0.5], ["Cl", "6l", 0.3829, 0.0391, 0.6942]], "relaxed_in": "r²SCAN+rVV10", "starting_structure": "a calculated one from the Alexandria database"}, "values": {"mean_charges_e": {"Rb": 0.89, "Hg": 0.93, "Rh": 1.05, "Cl": -0.48}, "mean_basin_volumes_Å3": {"Rb": 28.5, "Hg": 20.4, "Rh": 13.1, "Cl": 30.2}}, "ground_state": {"method": "r²SCAN+rVV10", "program": "our DFT code", "energy_above_hull_meV_per_atom": 45, "magnetic_order": "none"}, "notes_on_the_results": {"notes": ["The basins leave out 8% of the cell, where the density is under 0.001 electrons per bohr³."]}, "run_times": {"this_property": ["Our DFT code, r²SCAN+rVV10 single point with Bader charges (9 atoms, 192 k-points): 44 s on 4 vCPUs (Intel Xeon)."]}}